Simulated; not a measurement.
{"formula": "NbO", "space_group": "Pm-3m", "property": "phonon-limited electrical resistivity", "method": {"name": "Harmonic phonons and their coupling to the electrons by linear response in r²SCAN, without spin–orbit coupling, and then the Boltzmann equation, whose result our own script scales to the converged plasma energy", "program": "dft", "known_error": "In our tests it gave 0.35 to 1.6 times the measured resistivities of 37 compounds, and typically 0.85 times."}, "notes": ["The mesh of phonons stands for a supercell 13 Å wide. The electrons' smearing of 0.4 eV, with which the phonons were calculated, can hide a weak charge-density wave. For the sums over the Fermi surface, the phonons and their coupling were interpolated onto a much denser mesh.", "The wire is a square one along an edge of the cubic cell, whose walls scatter every electron diffusely. Wires in other directions may differ: in our two tests on cubic metals, they gave up to 7% more in NiAl, and about twice as much in ReO₃.", "In our tests on 20 superconductors, λ in r²SCAN was typically 1.5 times the value inferred from experiment."], "caution": "Some of these results are doubtful; see the notes after them.", "structure": {"cell": {"a": 4.217}, "sites": [["Nb", "3c", 0, 0.5, 0.5], ["O", "3d", 0.5, 0, 0]], "relaxed_in": "r²SCAN", "starting_structure": "a measured one from the Crystallography Open Database"}, "values": {"resistivity_300K_microohm_cm": 19, "resistivity_rise_300K_percent_per_K": 0.39, "resistivity_77K_microohm_cm": 2.1, "resistivity_of_8nm_wire_along_best_of_three_axes_300K_microohm_cm": 35, "current_weighted_mean_free_path_300K_nm": 8.1, "drude_lifetime_300K_fs": 9.1, "electronic_thermal_conductivity_by_wiedemann_franz_300K_W_per_m_K": 40, "plasma_energy_eV": 5.4, "root_mean_square_fermi_speed_1e6_m_per_s": 0.63, "states_of_both_spins_at_fermi_level_per_eV_per_atom": 0.34, "electron_phonon_coupling_lambda": 0.52, "transport_electron_phonon_coupling": 0.56, "phonon_energy_below_which_half_of_the_transport_coupling_lies_meV": 22, "phonon_energy_below_which_half_of_the_resistivity_at_77K_lies_meV": 20}, "measured": ["The measured resistivity is 21 μΩ cm, at room temperature, on a single crystal (quoted by Rimal et al., arXiv:2508.10885, 2025).", "A measured resistivity includes scattering by defects, and in a magnet by spins.", "Measured: resistivity 21 μΩ cm (295 K).", "Measured: resistivity 20 μΩ cm (300 K, approximate, NbOx with x 0.98 to 1.02)."], "ground_state": {"method": "r²SCAN", "program": "dft", "energy_above_hull_meV_per_atom": 0, "magnetic_order": "none"}, "notes_on_the_results": {"notes": ["In μΩ cm, the resistivity is 1207 times the transport coupling, λ_tr, over the square of the plasma energy in eV, times 0.91 for how fully 300 K excites the phonons, and times 0.87 for the rest: the current favours the states that scatter least, and the bands change within kT of the Fermi level. The rise with temperature and the value at 77 K are by Ziman's formula, which at 77 K lay 10 to 80% above the full Boltzmann equation in our tests.", "The mean free path isn't scaled to the converged plasma energy, and its convergence with the mesh for the Fermi surface wasn't checked. With an eighth of the points on the mesh for the Fermi surface, the resistivity comes out within 1%, and the wire's differs by under 1%. The full mesh's density of states is within 3% of the converged one. The phonons' own mesh wasn't refined. The phonons were calculated directly at none of the wavevectors that would double the primitive cell, so an instability there could be missed."]}, "run_times": {"this_property": ["r²SCAN single point, 2 runs (6 atoms): 4 s (128 k-points) and 5 s (1,372 k-points) on 4 vCPUs (Intel Xeon).", "r²SCAN relaxation (6 atoms, 500 k-points, 4 steps): 4 s on 4 vCPUs (Intel Xeon 6975P-C).", "r²SCAN DFPT electron–phonon coupling with its ground state, Boltzmann resistivity and Eliashberg equations (6 atoms, 9×9×9 k-mesh, 3×3×3 q-mesh, 24×24×24 fine k- and q-mesh): 29 min on 16 vCPUs (AMD EPYC).", "Together these used 7.7 vCPU-hours."]}}